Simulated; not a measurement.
{"series": "Permittivity and gap: perovskite SrTiO₃ with 6 M for Sr in 8 formula units, with its cations in a quasi-random order, stress-free", "what_changes": "M", "about": "These values are gathered from the members' own records, and the series may have further members that aren't given here. A pair of members is compared in the methods that have both. The methods disagree on it if two put it in opposite orders, each by more than any stated margin, and it's otherwise too close to tell if one is within that margin. Signs are counted likewise. A percentage is null where the mean size is within the margin. Agreement between methods doesn't show that they're right.", "quantities": [{"quantity": "1000 over the mean static permittivity", "methods_and_checks": ["DFT in VASP at 0 K, in small ordered cells, from structures that the learned potential PET-MAD proposed. Each functional has its own relaxations. A ferroelectric cell's permittivity is that of one frozen domain. So a dopant or strain that makes it more polar can lower it here, and yet raise it at room temperature, by bringing the Curie point nearer. No such permittivity has a check against measurements. Of the checks against measurements that bear on such cells, r²SCAN+rVV10 passed 2 and missed 3, as the members' records say. It missed the check of changes with doping and alloying. A doped cell is one arrangement in one shape of cell, either of which can decide the sign of a change. Undoped SrTiO₃ is slightly ferroelectric here in r²SCAN+rVV10 and PBEsol, but not in the LDA, so a change that undoes this can raise its permittivity. The real crystal isn't polar even when cold, because of its ions' quantum motion, which is left out here."], "members": [{"member": "Ba", "note": "As the cell repeats, its remaining Sr atoms form endless rows of sites under 4 Å apart. By formal charges, its ions' shifts give a polarisation in µC/cm² of 21.1 in r²SCAN+rVV10, 21 in PBEsol and 15.2 in the LDA. Its own record lists a doubt.", "r²SCAN+rVV10": 14.4, "PBEsol": 12.9, "LDA": 6.7}, {"member": "Ca", "note": "As the cell repeats, its remaining Sr atoms form endless rows of sites under 4 Å apart. Its own record lists a doubt.", "r²SCAN+rVV10": 8.0}, {"member": "Pb", "note": "As the cell repeats, its remaining Sr atoms form endless rows of sites under 4 Å apart. By formal charges, its ions' shifts give a polarisation in µC/cm² of 47.3 in r²SCAN+rVV10, 48.8 in PBEsol and 40.6 in the LDA. Its own record lists a doubt.", "r²SCAN+rVV10": 8.8, "PBEsol": 9.0, "LDA": 5.1}]}, {"quantity": "the permittivity between fields of ±1 MV/cm along the most polarisable axis", "methods_and_checks": ["DFT in VASP at 0 K, in small ordered cells, from structures that the learned potential PET-MAD proposed. Each functional has its own relaxations. Of the checks against measurements that bear on such cells, r²SCAN+rVV10 passed none and missed 1, as the members' records say. A doped cell is one arrangement in one shape of cell, either of which can decide the sign of a change."], "members": [{"member": "Ba", "note": "As the cell repeats, its remaining Sr atoms form endless rows of sites under 4 Å apart. The field switches it in every functional. Its own record lists a doubt.", "r²SCAN+rVV10": 270.0, "PBEsol": 275.0, "LDA": 245.0}, {"member": "Ca", "note": "As the cell repeats, its remaining Sr atoms form endless rows of sites under 4 Å apart. Its own record lists a doubt."}, {"member": "Pb", "note": "As the cell repeats, its remaining Sr atoms form endless rows of sites under 4 Å apart. Its own record lists a doubt.", "r²SCAN+rVV10": 148.0, "PBEsol": 145.0, "LDA": 233.0}]}, {"quantity": "the gap, in eV", "methods_and_checks": ["DFT in VASP at 0 K, in small ordered cells, from structures that the learned potential PET-MAD proposed. Each functional has its own relaxations, but for the hybrids and any G₀W₀, which are on the r²SCAN+rVV10 structures. Of the checks against measurements that bear on such cells, HSE06 passed 1 and missed none, as the members' records say. A doped cell is one arrangement in one shape of cell, either of which can decide the sign of a change."], "members": [{"member": "Ba", "note": "As the cell repeats, its remaining Sr atoms form endless rows of sites under 4 Å apart. Its own record lists a doubt.", "r²SCAN+rVV10": 2.62, "PBEsol": 2.21, "LDA": 2.02, "HSE06": 3.73, "dielectric-dependent hybrid": 3.72}, {"member": "Ca", "note": "As the cell repeats, its remaining Sr atoms form endless rows of sites under 4 Å apart. Its own record lists a doubt.", "r²SCAN+rVV10": 2.75, "PBEsol": 2.36, "LDA": 2.36, "HSE06": 3.92, "dielectric-dependent hybrid": 3.9}, {"member": "Pb", "note": "As the cell repeats, its remaining Sr atoms form endless rows of sites under 4 Å apart. Its own record lists a doubt.", "r²SCAN+rVV10": 1.98, "PBEsol": 1.62, "LDA": 1.48, "HSE06": 2.86, "dielectric-dependent hybrid": 2.77}], "agreement": {"margin": 0.02, "all methods": {"on_each_member's_sign": {"agree": 3, "disagree": 0}, "on_each_pair's_order": {"agree": 3, "disagree": 0}}, "PBEsol against r²SCAN+rVV10": {"on_each_member's_sign": {"agree": 3, "disagree": 0}, "on_each_pair's_order": {"agree": 3, "disagree": 0}, "mean_difference": -0.387, "mean_absolute_difference_as_percent_of_the_mean_size": 15.8, "mean_absolute_difference_in_changes_between_members_as_percent_of_their_mean_size": 6.5}, "LDA against r²SCAN+rVV10": {"on_each_member's_sign": {"agree": 3, "disagree": 0}, "on_each_pair's_order": {"agree": 3, "disagree": 0}, "mean_difference": -0.497, "mean_absolute_difference_as_percent_of_the_mean_size": 20.3, "mean_absolute_difference_in_changes_between_members_as_percent_of_their_mean_size": 27.3}, "HSE06 against r²SCAN+rVV10": {"on_each_member's_sign": {"agree": 3, "disagree": 0}, "on_each_pair's_order": {"agree": 3, "disagree": 0}, "mean_difference": 1.05, "mean_absolute_difference_as_percent_of_the_mean_size": 43.0, "mean_absolute_difference_in_changes_between_members_as_percent_of_their_mean_size": 37.7}, "dielectric-dependent hybrid against r²SCAN+rVV10": {"on_each_member's_sign": {"agree": 3, "disagree": 0}, "on_each_pair's_order": {"agree": 3, "disagree": 0}, "mean_difference": 1.01, "mean_absolute_difference_as_percent_of_the_mean_size": 41.4, "mean_absolute_difference_in_changes_between_members_as_percent_of_their_mean_size": 46.8}}}]}